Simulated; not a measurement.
{"reaction": "HfF3(OH) → HfF3 + OH", "what": "Loss of OH from trifluoro(hydroxo)hafnium as a radical, in the gas", "ligands": {"OH": "hydroxo"}, "about": "Each species is calculated as one uncharged molecule in vacuum, in its lowest form found, whatever its form in a real solid, liquid or vapour. Molecules are chosen to fill series, and some have never been made.", "series": ["Loss of OH from MF3(OH) as a radical, in the gas", "Loss of X from HfF3X as a radical, in the gas", "Loss of OH from Hf(OH)Z3 as a radical, in the gas", "Loss of OH from Hf(OH)ₙF₄₋ₙ as a radical, in the gas"], "method": {"program": "The DFT code, in Gaussian basis sets, with all electrons and scalar relativity (X2C).", "structures": "Shapes, conformers and spins were searched with the learned potential OrbMol-v2. The lowest few of each spin were then relaxed in PBE0-D3(BJ), which also gave the harmonic vibrations. That used x2c-TZVPPall on C and H, and the energies' basis on other atoms.", "energies": "Single points on those structures, each with a search for lower electronic states, in x2c-TZVPPall (quadruple zeta from K on) with added diffuse functions, and with no counterpoise correction. Open shells are unrestricted, and so is a singlet where that lowers it. Each species has the spin that is lowest in ωB97M-V, which is the main method. ωB97M(2) is a double hybrid. Its second-order term can fail badly for a partly filled d shell, above all in the first row.", "CCSD(T)": "On restricted Hartree–Fock orbitals, in x2c-TZVPPall, plus MP2's change on going to x2c-QZVPPall with added diffuse functions. Hf to Hg instead have cc-pwCVTZ-PP and cc-pwCVQZ-PP, with core potentials. The valence is correlated, with any shells just under it, and the rest is frozen. It isn't extrapolated to a complete basis.", "thermal_terms": "An ideal gas at 1 bar, of rigid rotors with PBE0-D3(BJ)'s unscaled harmonic vibrations. The entropy of modes under about 100 cm⁻¹ is damped by Grimme's formula. Only one conformer counts, so entropies and free energies of floppy molecules are rough. All the methods share these terms, and the spin–orbit shift.", "charges_and_bond_orders": "Intrinsic charges and spin populations come from the DFT code's own form of intrinsic atomic orbitals, and bond orders are Wiberg–Mayer indices in similar orbitals.", "spin_orbit_coupling": "Its shift is that of self-consistent two-component PBE0, in a triple-zeta basis with spin–orbit core potentials on heavy atoms. A light degenerate radical has its first-order lowering instead, and a free F, Cl or Br atom has its hydride's shift plus that lowering (an atom's from the DFT code's built-in PBE atom)."}, "check_against_measurements": "This reaction counts as unchecked, as the check had too few cases like it. On 30 measured transition metals' bond enthalpies (nearly all to F, Cl or methyl, and none of them to Zr or Hf), ωB97M-V is off by a mean of 18 kJ/mol (4.8%), and passes the marks that were set beforehand.", "check_of_the_search": "Of 139 random reactions that were searched again, with 2.5 times the effort and other random starts, 0 of 263 species and 2 of 32 saddles came out over 4 kJ/mol lower. The largest fall in a barrier was 41 kJ/mol (13%). The reaction enthalpies moved by a mean of 0.1 kJ/mol (0.04%). That leaves out 1 whose repeat hadn't ended.", "products_less_reactants": {"enthalpy_at_298_K_kJ_per_mol": {"ωB97M-V": 555.3, "PBE0-D3(BJ)": 537.9, "r²SCAN-D4": 541.6, "ωB97M(2)": 554.2, "CCSD(T)": 563.0}, "agreement": "The 5 values agree on its sign. They span 25 kJ/mol, or 5% of ωB97M-V's.", "its_parts_kJ_per_mol": {"ωB97M-V electronic energy": 563.9, "spin–orbit shift": -1.0, "PBE0-D3(BJ) zero-point energy": -10.9, "heating to 298 K": 3.3}, "PBE0-D3(BJ)_entropy_at_298_K_J_per_mol_K": 143, "ωB97M-V_Gibbs_energy_at_1_bar_kJ_per_mol": {"298 K": 513, "500 K": 485, "700 K": 458}, "D3(BJ)_dispersion's_part_of_PBE0's_value_kJ_per_mol": 2.9}, "the_broken_bond_in_PBE0-D3(BJ)": {"ligand": "OH", "distances_Å": {"Hf–O": 1.889}, "bond_order": 1.07, "relaxed_force_constant_N_per_m": 473, "ligand's_intrinsic_charge_e": -0.37, "ligand's_Bader_charge_e": -0.65, "electronic_energy_to_part_the_unrelaxed_fragments_kJ_per_mol": 569, "their_relaxation_afterwards_kJ_per_mol": {"the rest": -22, "the ligand": -1}}, "ceilings_on_the_rate": {"method": "A rough ceiling, as no path was searched: the equilibrium constant, times the rate at which the two products would rejoin if every collision of hard spheres 5 Å across did so, and at most kT/h. A barrier to rejoining, a change of spin or the need to line up makes the real rate lower, perhaps by powers of ten. It's the forward rate alone, in the high-pressure limit, so a small molecule at a reactor's pressure can be far slower, and a surface far faster. The rates aren't checked against measurements, and an error of 10 kJ/mol changes one 8-fold at 300 °C. The methods share their entropies, whose error can be tenfold too, and isn't in the spread.", "200 °C": {"log10_of_the_rate_per_s": {"ωB97M-V": -43.9, "PBE0-D3(BJ)": -42.0, "r²SCAN-D4": -42.4, "ωB97M(2)": -43.8, "CCSD(T)": -44.8}, "spread_across_methods_in_powers_of_ten": 2.8, "in_ωB97M-V": {"set_by": "the products' parting", "ΔH_kJ_per_mol": 554, "log10_of_the_prefactor_of_exp(−ΔH/RT)_per_s": 17.2}}, "300 °C": {"log10_of_the_rate_per_s": {"ωB97M-V": -33.3, "PBE0-D3(BJ)": -31.8, "r²SCAN-D4": -32.1, "ωB97M(2)": -33.2, "CCSD(T)": -34.0}, "spread_across_methods_in_powers_of_ten": 2.3, "in_ωB97M-V": {"set_by": "the products' parting", "ΔH_kJ_per_mol": 553, "log10_of_the_prefactor_of_exp(−ΔH/RT)_per_s": 17.1}}, "400 °C": {"log10_of_the_rate_per_s": {"ωB97M-V": -25.9, "PBE0-D3(BJ)": -24.6, "r²SCAN-D4": -24.8, "ωB97M(2)": -25.8, "CCSD(T)": -26.5}, "spread_across_methods_in_powers_of_ten": 1.9, "in_ωB97M-V": {"set_by": "the products' parting", "ΔH_kJ_per_mol": 552, "log10_of_the_prefactor_of_exp(−ΔH/RT)_per_s": 16.9}}}, "species": [{"species": "HfF3(OH)", "name": "trifluoro(hydroxo)hafnium", "formula": "HF3HfO", "spin": "singlet", "starts_relaxed": {"by the learned potential": 24, "by DFT, until clearly higher": 3}, "in_PBE0-D3(BJ)": {"bonds_to_the_centre": [{"ligand": "F", "count": 3, "distances_Å": {"Hf–F": 1.896}, "bond_order": 0.82, "relaxed_force_constant_N_per_m": 417, "ligand's_intrinsic_charge_e": -0.51}, {"ligand": "OH", "count": 1, "distances_Å": {"Hf–O": 1.889}, "bond_order": 1.07, "relaxed_force_constant_N_per_m": 473, "ligand's_intrinsic_charge_e": -0.37}], "angles_degrees": {"F–Hf–F": [109], "F–Hf–O": [110]}, "centre's_charge_e": {"intrinsic": 1.9, "Bader": 2.79}, "dipole_moment_D": 2.64, "highest_filled_level_eV": -10.31, "orbital_gap_eV": 9.5, "zero_point_energy_kJ_per_mol": 47.4, "entropy_at_298_K_J_per_mol_K": 359, "strongest_harmonic_infrared_bands_[cm⁻¹,km/mol]": [[186, 214], [648, 293], [662, 92], [738, 106], [4035, 281]], "atoms_Å": "Hf 0.000 0.000 0.000; F -0.344 -1.587 -0.978; F -1.639 0.901 0.307; F 0.771 -0.462 1.669; O 1.178 1.114 -0.970; H 1.771 1.668 -1.465"}}, {"species": "HfF3", "name": "hafnium trifluoride", "formula": "F3Hf", "spin": "doublet", "⟨S²⟩_in_ωB97M-V": 0.751, "starts_relaxed": {"by the learned potential": 16, "by DFT, until clearly higher": 5}, "in_PBE0-D3(BJ)": {"bonds_to_the_centre": [{"ligand": "F", "count": 3, "distances_Å": {"Hf–F": 1.89}, "bond_order": 0.85, "relaxed_force_constant_N_per_m": 423, "ligand's_intrinsic_charge_e": -0.5}], "angles_degrees": {"F–Hf–F": [120]}, "centre's_charge_e": {"intrinsic": 1.5, "Bader": 2.2}, "centre's_intrinsic_spin_population": 1.03, "dipole_moment_D": 0.0, "highest_filled_level_eV": -6.08, "orbital_gap_eV": 3.48, "zero_point_energy_kJ_per_mol": 14.0, "entropy_at_298_K_J_per_mol_K": 318, "strongest_harmonic_infrared_bands_[cm⁻¹,km/mol]": [[154, 16], [656, 308]], "atoms_Å": "Hf 0.000 0.000 0.000; F 0.913 -1.106 -1.232; F 0.021 1.878 -0.219; F -0.929 -0.771 1.455"}}, {"species": "OH", "name": "hydroxyl radical", "formula": "HO", "smiles": "[OH]", "spin": "doublet", "⟨S²⟩_in_ωB97M-V": 0.753}], "run_times": ["search over shapes, conformers and spins, with the learned potential OrbMol-v2, 3 runs (2 to 6 atoms): 14 to 27 s each on 4 vCPUs (AMD EPYC, Intel Xeon).", "PBE0-D3(BJ) relaxations and vibrations, in the DFT code, 3 runs (2 to 6 atoms): 5 to 378 s each on 4 vCPUs (AMD EPYC).", "single points in four functionals, with PBE0's charges and bond orders, in the DFT code, 3 runs (2 to 6 atoms): 8 to 70 s each on 4 vCPUs (AMD EPYC).", "PBE0 single points without and with spin–orbit coupling, in the DFT code, 3 runs (2 to 6 atoms): 4 to 26 s each on 4 vCPUs (AMD EPYC).", "CCSD(T) in a triple-zeta basis, and MP2 in a quadruple-zeta one, in the DFT code, 2 runs (4 to 6 atoms): 43 to 74 s each on 8 vCPUs (AMD EPYC).", "CCSD(T) in a triple-zeta basis, and MP2 in a quadruple-zeta one, in the DFT code (2 atoms): 3 s on 4 vCPUs (AMD EPYC).", "PBE0-D3(BJ) single points of the two unrelaxed fragments, in the DFT code (4 atoms): 14 s on 4 vCPUs (AMD EPYC)."]}